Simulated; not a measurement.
{"molecule": "As(NEt2)2(OH)", "what": "The cross section and rate for the ionisation of bis(diethylamino)(hydroxy)arsine by electrons, with its polarisability, in the gas", "formula": "C8H21AsN2O", "ligands": {"NEt2": "diethylamido", "OH": "hydroxo"}, "about": "Each species is calculated as one molecule in vacuum, in its lowest form found. Molecules are chosen to fill series, and some have never been made.", "series": ["The ions of As(OH)X2, in the gas"], "method": {"structure": "The lowest form found of the neutral, a singlet, from starts that the learned potential OrbMol-v2 proposed. It was relaxed in ωB97X-D3(BJ), in PySCF.", "cross_section": "The binary-encounter-Bethe (BEB) model of Kim and Rudd (Phys. Rev. A 50, 3954), a formula with no fitted constant, on the binding and kinetic energies of Hartree–Fock orbitals from PySCF 2.15.1. Those are in def2-TZVP. The level with the largest share (94%) of the orbital that ωB97X-D3(BJ)'s ion lacks is moved to ωB97M-V's vertical ionisation energy, as is any that lies above that, and the others keep Hartree–Fock's energies, which are often too deep. The rates depend strongly on those levels, so they're rougher than the peak. It's the total over all the ions that a collision gives, but leaves out excitation followed by autoionisation. Orbitals of like energies are listed together. Atoms beyond Ne have that basis uncontracted, and SBKJC core potentials, after Huo and Kim (Chem. Phys. Lett. 319, 576). Ionisation from those cores is left out.", "on_G₀W₀'s_levels": "The same sum, on ωB97X-D3(BJ)'s orbitals in that basis, with their binding energies from PySCF's G₀W₀ (density-fitted, by analytic continuation), and with no level moved. Each estimates a band of the photoelectron spectrum, without spin–orbit coupling, though beyond about 20 eV a real band often breaks up into satellites. Levels that DFT puts deeper than 40 eV only keep DFT's energies, and are marked so. A level's make-up is Löwdin's, in the free atoms' orbitals.", "dipole_and_polarisability": "ωB97M-V without its VV10 term, in PySCF, with all electrons in x2c-TZVPPall and diffuse functions. The polarisability is the electronic part alone, from the dipole in small static fields."}, "checks_against_measurements": ["On 13 measured peak cross sections of main-group molecules (etchants, CO2 and halides of Si, Ga, Ge and Sn), BEB on Hartree–Fock's levels is off by a mean of 1.54 Å² (20.6%), and it misses the limits that were set beforehand (20% in values, 50% in their differences, and 85% of those with the right sign). Its mean signed error is -9.8%, and its largest is 3.71 Å². Its differences between related molecules are 38% off, and 10 of the 11 that are clearly not zero have the right sign. On those 13, BEB on G₀W₀'s levels is off by 22.7%, and misses the limits too. On 7 more (alcohols, oxides of nitrogen and C2H2), which are too few to judge, the two are off by 12.5% and 20.6%, or 16.1% and 19.5% with a rough value for SiMe4.", "The rates, and the cross sections away from the peak, aren't checked.", "On 240 measured photoelectron bands up to 20 eV, of 50 small closed-shell molecules with no metal (matched in order), G₀W₀ is off by a mean of 0.24 eV (1.6%) and at most 1.0 eV, which passes the limit of 3% that was set beforehand. On 58 measured first bands of closed shells, many with heavy atoms, G₀W₀ is off by a mean of 0.15 eV (1.3%) and at most 0.5 eV, which passes the limit of 3% that was set beforehand. Radicals' aren't checked.", "On 16 measured polarisabilities (of hydrides, halides, three metallocenes and OsO4), ωB97M-V is off by a mean of 0.31 Å³ (3.6%), which passes the limit of 6% that was set beforehand, as do its trends. It had no case like this one, so this counts as unchecked."], "vertical_ionisation_energy_eV": {"ωB97M-V": 7.72, "PBE0-D3(BJ)": 7.42, "r²SCAN-D4": 7.21, "B2GP-PLYP-D3(BJ)": 7.7}, "Hartree–Fock_orbitals_[binding_eV,kinetic_eV,electrons]": [[8.9, 38.6, 2, "moved to the ionisation energy"], [9.9, 44.8, 2], [11.1, 34.5, 2], [12.0, 41.6, 2], [13.0, 33.9, 4], [13.2, 32.6, 2], [13.4, 46.0, 2], [13.7, 32.6, 2], [13.9, 35.2, 4], [14.0, 30.4, 2], [14.3, 34.2, 4], [15.0, 32.6, 4], [15.6, 29.0, 4], [15.7, 32.9, 2], [16.0, 29.6, 2], [16.6, 33.5, 2], [17.4, 29.0, 4], [18.0, 28.7, 2], [18.3, 33.9, 2], [20.0, 35.0, 2], [21.1, 36.6, 2], [22.6, 31.4, 2], [23.4, 34.7, 4], [26.4, 37.3, 4], [27.8, 36.4, 4], [32.7, 45.5, 4], [35.8, 67.4, 2], [305.7, 435.9, 16], [422.9, 601.9, 4], [559.0, 794.5, 2]], "BEB_cross_section_Å²": {"8 eV": 0.0588, "10 eV": 0.512, "12 eV": 1.23, "15 eV": 3.37, "20 eV": 9.6, "30 eV": 19.5, "50 eV": 28.1, "70 eV": 30.2, "100 eV": 29.6, "200 eV": 23.7, "500 eV": 14.0, "1000 eV": 8.49}, "its_peak": {"eV": 77, "Å²": 30.3}, "BEB_rate_coefficient_for_Maxwellian_electrons_m³_per_s": {"kT = 2 eV": {"value": 8e-16, "with_the_methods'_highest_and_lowest_ionisation_energies": [8e-16, 1e-15]}, "kT = 3 eV": {"value": 5.6e-15, "with_the_methods'_highest_and_lowest_ionisation_energies": [5.6e-15, 6.4e-15]}, "kT = 5 eV": {"value": 3.6e-14, "with_the_methods'_highest_and_lowest_ionisation_energies": [3.6e-14, 3.8e-14]}, "kT = 10 eV": {"value": 1.9e-13, "with_the_methods'_highest_and_lowest_ionisation_energies": [1.9e-13, 2e-13]}}, "on_G₀W₀'s_levels": {"G₀W₀_levels_[binding_eV,kinetic_eV,electrons,make-up]": [[8.0, 42.9, 2, "61% N 2p"], [8.7, 46.6, 2, "61% N 2p"], [10.2, 35.2, 2, "30% As 4p, 23% N 2p"], [10.9, 49.4, 2, "37% O 2p, 23% N 2p"], [11.8, 42.8, 2, "37% O 2p, 29% C 2p"], [12.1, 39.2, 2, "35% C 2p, 29% H 1s"], [12.3, 33.4, 4, "47% C 2p, 38% H 1s"], [12.7, 38.6, 2, "41% C 2p, 28% H 1s"], [12.9, 33.1, 4, "55% C 2p, 30% H 1s"], [13.1, 32.7, 4, "58% C 2p, 30% H 1s"], [13.4, 31.7, 2, "52% C 2p, 32% H 1s"], [14.0, 32.3, 4, "58% C 2p, 25% H 1s"], [14.4, 32.9, 2, "57% C 2p"], [14.5, 29.7, 4, "60% C 2p, 26% H 1s"], [14.7, 29.8, 2, "60% C 2p, 21% H 1s"], [15.3, 34.1, 2, "44% C 2p, 22% H 1s"], [15.9, 29.3, 4, "55% C 2p, 20% H 1s"], [16.6, 30.8, 4, "40% C 2p"], [18.1, 36.4, 2, "31% C 2p, 26% H 1s"], [18.9, 37.5, 2, "32% H 1s, 27% C 2p"], [20.2, 32.9, 2, "23% C 2s, 21% H 1s"], [20.8, 35.1, 4, "33% C 2s, 29% H 1s"], [23.1, 37.9, 4, "42% C 2s, 25% H 1s"], [24.3, 37.3, 4, "58% C 2s, 26% H 1s"], [27.6, 46.7, 4, "39% N 2s, 27% C 2s"], [30.4, 65.1, 2, "64% O 2s"], [279.7, 435.5, 16, "99% C 1s", "DFT's"], [391.8, 601.4, 4, "100% N 1s", "DFT's"], [522.5, 793.8, 2, "100% O 1s", "DFT's"]], "BEB_cross_section_Å²": {"8 eV": 0.00773, "10 eV": 0.581, "12 eV": 1.56, "15 eV": 4.87, "20 eV": 12.4, "30 eV": 23.6, "50 eV": 32.7, "70 eV": 34.6, "100 eV": 33.6, "200 eV": 26.6, "500 eV": 15.5, "1000 eV": 9.4}, "its_peak": {"eV": 74, "Å²": 34.6}, "BEB_rate_coefficient_for_Maxwellian_electrons_m³_per_s": {"kT = 2 eV": 1e-15, "kT = 3 eV": 7.3e-15, "kT = 5 eV": 4.6e-14, "kT = 10 eV": 2.4e-13}, "agreement": "Its first level, at 7.96 eV, is 3% above ωB97M-V's vertical ionisation energy. Its peak is 14% above that on Hartree–Fock's levels, and its rate at kT = 3 eV is 30% above theirs."}, "in_ωB97M-V": {"dipole_moment_D": 1.93, "mean_polarisability_Å³": 22.6}, "atoms_in_ωB97X-D3(BJ)_Å": "As 0.000 0.000 0.000; C 1.295 -3.813 -0.246; C 1.538 -2.314 -0.086; N 0.605 -1.515 -0.887; C 1.016 -1.338 -2.282; C 2.113 -0.296 -2.510; H 2.019 -4.394 0.347; H 1.395 -4.127 -1.297; H 0.280 -4.076 0.088; H 2.589 -2.075 -0.339; H 1.410 -2.048 0.976; H 1.350 -2.320 -2.658; H 0.132 -1.066 -2.876; H 3.009 -0.509 -1.906; H 1.757 0.712 -2.243; H 2.417 -0.273 -3.569; C -2.844 2.147 -0.241; C -1.672 1.865 -1.181; N -1.250 0.467 -1.242; C -2.260 -0.506 -1.644; C -2.802 -0.257 -3.049; H -3.047 3.229 -0.192; H -2.622 1.788 0.777; H -3.768 1.652 -0.579; H -0.798 2.457 -0.861; H -1.914 2.217 -2.200; H -3.100 -0.534 -0.924; H -1.786 -1.500 -1.609; H -1.981 -0.203 -3.781; H -3.479 -1.073 -3.347; H -3.373 0.683 -3.110; O -0.927 -0.928 1.227; H -1.292 -1.721 0.810", "run_times": ["ωB97X-D3(BJ) relaxations of a neutral species, with its vibrations, and its single points in four functionals and with spin–orbit coupling, and its ions at that structure, its Hartree–Fock orbitals and its dipole in small fields, in PySCF (33 atoms): 2,338 s on 16 vCPUs (Intel Xeon).", "ωB97X-D3(BJ) single points of a neutral and its cation, with the neutral's Hartree–Fock orbitals and G0W0 levels, in PySCF (33 atoms): 333 s on 16 vCPUs (AMD EPYC)."]}